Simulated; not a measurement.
{"formula": "Ca3SbP", "space_group": "Pmmn", "property": "band gap under pressure", "method": {"name": "r²SCAN+rVV10, from cells of slightly less and more volume with the shape and atoms relaxed, at 0 K", "program": "dft", "known_error": "In our tests of r²SCAN on nine mostly stiff crystals without moments, the gap's dE/d ln V was on average 1.0 eV from the measured one and its dE/dP 7 meV per GPa, though a soft crystal's error per GPa can be many times that."}, "notes": ["The slopes leave out spin–orbit coupling, which can change them.", "The remaining notes are on the crystal's structure and ground state.", "Without spin–orbit coupling, a narrow gap in r²SCAN+rVV10 of a compound of Sb, Te, Hg or Tl can be too wide as well as too narrow."], "structure": {"origin_choice": 2, "cell": {"a": 4.484, "b": 7.081, "c": 8.998}, "sites": [["Ca", "2a", 0.25, 0.25, 0.0741], ["Ca", "4e", 0.25, 0.0103, 0.6591], ["Sb", "2b", 0.25, 0.75, 0.1515], ["P", "2a", 0.25, 0.25, 0.3947]], "relaxed_in": "r²SCAN+rVV10", "starting_structure": "a calculated one from the Alexandria database"}, "values": {"gap_slope_with_pressure_meV_per_GPa": -29.0, "gap_slope_with_log_volume_eV": 1.3, "least_direct_gap_slope_with_log_volume_eV": 1.3, "hydrostatic_bulk_modulus_GPa": 45.0}, "ground_state": {"method": "r²SCAN+rVV10", "program": "dft", "energy_above_hull_meV_per_atom": 0, "band_gap_eV": 1.03, "band_gap_with_spin_orbit_eV": 0.97, "magnetic_order": "none"}, "notes_on_the_results": {"notes": ["With 2% less and more volume (steps of 0.02 in ln V), and the shape and atoms relaxed, the pressure changes by +0.93 and −0.87 GPa, which is a bulk modulus of 45.0 GPa. Each 1% of volume changes a by 0.23%, b by 0.41% and c by 0.37%.", "The r²SCAN+rVV10 gap changes by −26 meV when squeezed and by +26 meV when stretched, so dE/d ln V is 1.30 eV and dE/dP is −29.0 meV per GPa.", "The gap stays direct, so the least direct gap has nearly the same slope."]}, "run_times": {"this_property": ["r²SCAN+rVV10 relaxation in a fixed cell, 6 runs (10 atoms, 144 k-points): from 8 s (1 step) to 20 s (4 steps) on 16 vCPUs, summing to 78 s.", "r²SCAN+rVV10 single point with band energies, 3 runs (10 atoms, 36 k-points): from 16 s (bands at 40 k-points) to 18 s (bands at 39 k-points) on 4 vCPUs (AMD EPYC), summing to 51 s.", "Together these used 24 vCPU-minutes."]}}